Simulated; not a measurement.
{"formula": "RuSi4P4", "space_group": "P1", "property": "Seebeck coefficient against doping and temperature", "of": {"carriers": "holes"}, "method": {"name": "Boltzmann equation at a constant relaxation time, on r²SCAN's bands with spin–orbit coupling", "program": "The DFT code and BoltzTraP2 26.3.1"}, "notes": ["BoltzTraP2 interpolated the bands from 676 k-points that symmetry leaves distinct, and misses further points near the edges by about 5 meV.", "Each mass is that of one parabolic band with as many holes and the same conductivity or Seebeck coefficient.", "The values without an axis are for grains of all orientations side by side. In so low a symmetry the axes are the conductivity's principal ones, which are found anew at each doping and temperature.", "While one sign of carrier conducts, the coefficient depends on how the relaxation time changes with energy, and not on its length. The second set of values has scattering in proportion to the density of states, which in doped crystals missed measurements by more, nearly always falling short, and sometimes had the wrong sign.", "Doping only moves the Fermi level in the static crystal's bands, which is crude at 10²¹ per cm³. Phonon drag and polarons are left out, and whether the crystal can be so doped or so heated isn't calculated.", "The remaining notes are on the crystal's structure and ground state.", "The gap in r²SCAN is typically 20 to 30% too narrow, by our tests."], "caution": "Some of these results are doubtful; see the notes after them.", "structure": {"cell": {"a": 4.952, "b": 5.652, "c": 6.181, "alpha": 85.5, "beta": 68.24, "gamma": 70.65}, "sites": [["Ru", "1a", 0, 0, 0], ["Si", "1a", 0.2375, 0.3455, 0.4333], ["Si", "1a", 0.3599, 0.5967, 0.8812], ["Si", "1a", 0.6713, 0.777, 0.2267], ["Si", "1a", 0.845, 0.974, 0.6902], ["P", "1a", 0.1609, 0.0181, 0.3199], ["P", "1a", 0.3425, 0.2297, 0.7592], ["P", "1a", 0.6209, 0.4132, 0.1237], ["P", "1a", 0.7677, 0.6447, 0.5643]], "relaxed_in": "r²SCAN", "starting_structure": "a calculated one from the Materials Project"}, "values": {"net_doping_per_cm3": [1e+18, 1e+19, 1e+20, 1e+21], "seebeck_coefficient_microvolt_per_K": {"300 K": [546, 350, 179, 82], "600 K": [686, 488, 299, 145], "900 K": [760, 562, 367, 189]}, "seebeck_coefficient_with_scattering_by_density_of_states_microvolt_per_K": {"300 K": [467, 272, 102, 16], "600 K": [575, 378, 189, 50], "900 K": [649, 451, 258, 93]}, "seebeck_coefficient_by_axis_microvolt_per_K": {"best conducting": {"300 K": [530, 334, 161, 77], "600 K": [662, 464, 278, 139], "900 K": [749, 551, 358, 190]}, "second": {"300 K": [567, 372, 197, 79], "600 K": [697, 499, 306, 142], "900 K": [761, 563, 366, 183]}, "third": {"300 K": [556, 361, 194, 97], "600 K": [713, 515, 324, 159], "900 K": [776, 578, 381, 196]}}, "conductivity_over_relaxation_time_1e18_per_ohm_m_s": {"300 K": [0.023, 0.23, 2.3, 20], "600 K": [0.021, 0.21, 2.0, 18], "900 K": [0.017, 0.17, 1.7, 15]}, "conductivity_over_relaxation_time_by_axis_1e18_per_ohm_m_s": {"best conducting": {"300 K": [0.036, 0.36, 3.3, 25], "600 K": [0.027, 0.27, 2.6, 21], "900 K": [0.02, 0.2, 2.0, 18]}, "second": {"300 K": [0.02, 0.21, 2.2, 23], "600 K": [0.021, 0.21, 2.1, 19], "900 K": [0.018, 0.18, 1.8, 16]}, "third": {"300 K": [0.014, 0.14, 1.3, 14], "600 K": [0.015, 0.15, 1.5, 14], "900 K": [0.014, 0.14, 1.3, 12]}}, "undoped_seebeck_coefficient_microvolt_per_K": {"900 K": -429}, "undoped_seebeck_coefficient_with_scattering_by_density_of_states_microvolt_per_K": {"900 K": -646}, "undoped_seebeck_coefficient_by_axis_microvolt_per_K": {"best conducting": {"900 K": -670}, "second": {"900 K": -180}, "third": {"900 K": -138}}, "undoped_conductivity_over_relaxation_time_1e18_per_ohm_m_s": {"900 K": 0.00044}, "undoped_conductivity_over_relaxation_time_by_axis_1e18_per_ohm_m_s": {"best conducting": {"900 K": 0.00068}, "second": {"900 K": 0.00036}, "third": {"900 K": 0.00026}}, "undoped_carriers_of_each_sign_per_cm3": {"900 K": 7500000000000000.0}, "fermi_level_below_the_valence_band_top_eV": {"300 K": [-0.09, -0.03, 0.04, 0.18], "600 K": [-0.26, -0.14, -0.01, 0.15], "900 K": [-0.46, -0.28, -0.1, 0.1]}, "conductivity_mass_in_electron_masses": {"300 K": [1.2, 1.2, 1.2, 1.4], "600 K": [1.4, 1.4, 1.4, 1.6], "900 K": [1.6, 1.6, 1.6, 1.8]}, "seebeck_mass_in_electron_masses": {"300 K": [1.5, 1.5, 1.7, 2.9], "600 K": [2.2, 2.2, 2.3, 2.9], "900 K": [2.6, 2.6, 2.7, 2.9]}, "highest_power_factor_over_relaxation_time_1e10_W_per_m_K2_s": {"300 K": 14, "600 K": 38, "900 K": 55}, "doping_at_that_power_factor_per_cm3": {"300 K": 1e+21, "600 K": 1e+21, "900 K": 1e+21}, "seebeck_coefficient_at_that_power_factor_microvolt_per_K": {"300 K": 82, "600 K": 145, "900 K": 189}, "with_a_coefficient_of_at_least_100_microvolt_per_K": {"highest_power_factor_over_relaxation_time_1e10_W_per_m_K2_s": {"300 K": 13}, "doping_at_that_power_factor_per_cm3": {"300 K": 6e+20}, "seebeck_coefficient_at_that_power_factor_microvolt_per_K": {"300 K": 100}}, "gap_of_these_bands_eV": 1.64}, "ground_state": {"method": "r²SCAN", "program": "dft", "energy_above_hull_meV_per_atom": 0, "magnetic_order": "none"}, "notes_on_the_results": {"notes": ["The bands have a gap of 1.64 eV, against a gap of 1.66 eV without spin–orbit coupling.", "Within 0.3 eV of their top, the valence bands have maxima at Γ (one valley), at a point near k = (0.36, 0.58, 0.35) (2 valleys, with one spin, 0.12 eV lower), at a point near k = (0.37, 0.58, 0.36) (2 valleys, with one spin, 0.14 eV lower), at the zone-boundary point k = (0.5, 0, 0.5) (one valley, 0.18 eV lower) and further off at other points. Here k is in the reciprocal axes of the conventional cell. Valleys with a barrier of under 15 meV between them count as one. Where the coupling parts the spins, a valley that is named for a point may lie beside it.", "The undoped values hang on the gap, and the coefficient above all on the assumption that electrons and holes have the same relaxation time. At 900 K they hold only for a perfect crystal, since a real one's defects can outnumber so few carriers. At 900 K the coefficient can be tens of μV/K off, since the sums count no state over 18 kT from the Fermi level. At 300 and 600 K the gap is too wide for the sums to give them.", "The highest power factor is sought among the dopings of 10¹⁷ to 10²¹ per cm³ that give the coefficient the carriers' own sign, and leave the Fermi level within 0.5 eV of the gap. At 300, 600 and 900 K it is still rising at one of those limits. At 300 K its coefficient is under 100 μV/K in size, so the carriers' own conduction of heat would leave a poor thermoelectric."], "on_the_method": {"known_error": "In our only tests with gaps over 1 eV in r²SCAN, on three oxides and TiCoSb, whose gaps reach 2.2 eV, it fell short of all 14 measured coefficients, typically by a third."}}, "run_times": {"this_property": ["r²SCAN+SOC single point with band energies, 3 runs (9 atoms, 75 k-points): from 25 s (bands at 141 k-points) to 47 s (bands at 305 k-points) on 16 vCPUs (AMD EPYC), summing to 1.9 min.", "BoltzTraP2, band interpolation and Boltzmann transport (9 atoms, 20 bands, 676 irreducible k-points): 21 s on 4 vCPUs (Intel Xeon).", "BoltzTraP2, band interpolation and search for valleys (9 atoms, 20 bands, 676 irreducible k-points): 8 s on 4 vCPUs (Intel Xeon).", "Together these used 32 vCPU-minutes."]}}